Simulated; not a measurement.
{"formula": "BaPdSb3", "space_group": "Cmcm", "property": "plasma frequency and Fermi velocity", "method": {"name": "r²SCAN+rVV10", "program": "The DFT code and BoltzTraP2 26.3.1", "known_error": "In our tests on 28 metals, its plasma frequencies missed the measured ones by 13% in the median and were mostly too high, most of all in the magnets Fe and FeSn, at 1.7 and 2.6 times the measured."}, "notes": ["The sums over the Fermi surface are at 300 K, without spin–orbit coupling. The plasma frequency is Drude's, unscreened. All electrons are taken to have one mean free path λ, which isn't calculated. Correlations that make electrons heavier are left out."], "caution": "Some of these results are doubtful; see the notes after them.", "values": {"plasma_frequency_eV": 4.37, "rms_fermi_velocity_1e5_m_per_s": 7.36, "resistivity_times_mean_free_path_1e-16_ohm_m2": 20.3, "lowest_plasma_frequency_eV": 1.78, "highest_plasma_frequency_eV": 5.44, "resistivity_times_mean_free_path_along_best_axis_1e-16_ohm_m2": 13.3, "resistivity_times_mean_free_path_along_worst_axis_1e-16_ohm_m2": 97.8}, "structure": {"cell": {"a": 7.613, "b": 10.183, "c": 7.234}, "sites": [["Ba", "4c", 0, 0.2363, 0.25], ["Pd", "4c", 0, 0.6128, 0.25], ["Sb", "4c", 0, 0.8782, 0.25], ["Sb", "8e", 0.2826, 0, 0]], "relaxed_in": "r²SCAN+rVV10", "starting_structure": "a calculated one from the Alexandria database"}, "ground_state": {"method": "r²SCAN+rVV10", "program": "dft", "energy_above_hull_meV_per_atom": 62, "magnetic_order": "none"}, "notes_on_the_results": {"notes": ["The plasma frequency is 5.44 eV along c, 4.95 along a and 1.78 along b, with a root mean square of 4.37. On their own k-mesh, these sums have 0.38 states per eV and atom at the Fermi level.", "The resistivity times λ is 13.3 × 10⁻¹⁶ Ω m² along c, 16.1 along a and 97.8 along b, with a harmonic mean of 20.3.", "A check of the slopes at some points suggests that the interpolation makes the plasma frequency about 5% too low."]}, "run_times": {"this_property": ["r²SCAN+rVV10 single point with band energies, 24 runs (10 atoms, 150 k-points): from 11 s (bands at 58 k-points) to 67 s (bands at 1,646 k-points) on 16 vCPUs (AMD EPYC), summing to 15 min.", "BoltzTraP2, band interpolation and Boltzmann transport, 5 runs (10 atoms): from 6 s (6 bands, 58 irreducible k-points) to 47 s (6 bands, 2,348 irreducible k-points) on 4 vCPUs (AMD EPYC), summing to 81 s.", "BoltzTraP2, band interpolation and Boltzmann transport, 2 runs (10 atoms, 6 bands): 2.7 min (6,140 irreducible k-points) and 10 min (13,169 irreducible k-points) on 32 vCPUs (AMD EPYC).", "Together these used 11 vCPU-hours."]}}